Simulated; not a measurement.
{"formula": "TiRhPdAl", "space_group": "I-4m2", "property": "orbital make-up of the electronic states", "method": {"name": "r²SCAN, with Löwdin's projections of the states", "program": "our DFT code", "known_error": "In our tests on 61 crystals, our DFT code and VASP agreed within 0.05 eV on a centre and 1 point on a share nine times in ten, but another choice of orbitals often changes a share by 10 to 60% of itself, and typically moves a centre by 0.1 eV, or by 0.3 for an early metal's d and 0.7 for a metal's p."}, "notes": ["Our DFT code projects the states on free atoms' orbitals, made orthogonal by Löwdin's method, and our own script averages over energy, so counts and shares are approximate.", "A shell's centre is the mean energy of the middle 80% of its filled states, over all its element's atoms, and its marks are the means around their 10% and 90% points. Its count includes its share of the bonds, so a formally empty shell has one too.", "Energies are from the Fermi level, and states are counted down to −12 eV, or −17 for Ti 3d and Al 3p. A shell may have gaps between its marks, so its centre is a mean and needn't be a level. Weight in a distant band can pull a mark far out, and the centre too.", "Densities of states are of both spins, and are converged to about 5%, except beside narrow peaks and in dips. Those at the Fermi level are averaged over about 0.1 eV, so beside a steep edge they take in its tail.", "The rest of the states lies in shells that aren't named, such as most elements' outer s, or in no orbital, as between the atoms. Most metals' empty p shells aren't projected on, so their neighbours' counts and shares take in part of that weight."], "structure": {"cell": {"a": 4.041, "c": 7.066}, "sites": [["Ti", "2a", 0, 0, 0], ["Rh", "2c", 0, 0.5, 0.25], ["Pd", "2d", 0, 0.5, 0.75], ["Al", "2b", 0, 0, 0.5]], "relaxed_in": "r²SCAN", "starting_structure": "a calculated one from the Alexandria database"}, "values": {"filled_shells": {"Ti 3d": {"electrons_per_atom": 2.8, "centre_eV": -2.66, "lower_mark_eV": -5.5, "upper_mark_eV": -0.4}, "Rh 4d": {"electrons_per_atom": 8.4, "centre_eV": -3.24, "lower_mark_eV": -5.3, "upper_mark_eV": -1.8}, "Pd 4d": {"electrons_per_atom": 9.2, "centre_eV": -4.35, "lower_mark_eV": -5.7, "upper_mark_eV": -2.4}, "Al 3p": {"electrons_per_atom": 2.4, "centre_eV": -3.71, "lower_mark_eV": -6.1, "upper_mark_eV": -0.8}}, "states_at_the_fermi_level_per_eV_per_atom": 0.3, "mean_states_per_eV_per_atom_in_ranges_from_the_fermi_level": {"−1.5 to 0 eV": 0.4, "−0.3 to 0 eV": 0.4, "0 to 0.3 eV": 0.52, "0 to 1.5 eV": 0.99}, "shares_at_the_fermi_level_percent": {"Ti 3d": 43, "Rh 4d": 18, "Al 3p": 16, "Pd 4d": 15, "the rest": 8}, "states_at_the_fermi_level_per_eV_per_atom_of_its_element": {"Ti 3d": 0.51, "Rh 4d": 0.22, "Pd 4d": 0.18, "Al 3p": 0.19}}, "ground_state": {"method": "r²SCAN", "program": "our DFT code", "energy_above_hull_meV_per_atom": 27, "magnetic_order": "none"}, "notes_on_the_results": {"notes": ["Within 1.5 eV of the Fermi level the density of states, per eV and atom and averaged over about 0.1 eV, is highest (1.84) at +1.10 eV. It stays above half of that from +0.88 to +1.38 eV. Within 1.5 eV of the Fermi level it is lowest (0.27) at +0.05 eV."]}, "run_times": {"this_property": ["Our DFT code, r²SCAN single point with density of states (4 atoms, 10×10×10 k-mesh, 19×19×19 k-mesh for the density of states): 39 s on 4 vCPUs (AMD EPYC)."]}}